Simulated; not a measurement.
{"formula": "RhAuSn4", "space_group": "P4/mmm", "property": "Bader charges", "method": {"name": "r²SCAN, with Bader's analysis of the density", "program": "our DFT code", "known_error": "In our tests on over 100 crystals, our DFT code's and VASP's mean charges of an element differed by 0.01 e in the median, and by about 0.3 e at most, in perchlorates, where our DFT code's match a calculation with all the electrons."}, "notes": ["A Bader charge is not an oxidation state: in a salt it's usually smaller, and in an alloy it also counts how the atoms share the space.", "Our own script averages the atoms' charges, and gives any maximum of the density on a bond between two like atoms of a non-metal or metalloid to those atoms.", "Electrons between the atoms, as in an electride, count as an atom's unless the density has a maximum there.", "The values leave out spin–orbit coupling.", "The remaining notes are on the crystal's structure and ground state.", "r²SCAN puts grey tin, the reference for Sn, about 0.1 eV per atom too far below white tin, the metal (against the real difference in Mehl et al., arXiv:2010.07168). So a metal's formation energy can be about 0.1 eV too high for each Sn atom, as our fit to measured intermetallics also finds, with a wide scatter. That changes its energy above the hull only where elemental Sn is a competing phase."], "structure": {"cell": {"a": 4.589, "c": 6.568}, "sites": [["Rh", "1a", 0, 0, 0], ["Au", "1d", 0.5, 0.5, 0.5], ["Sn", "4i", 0, 0.5, 0.2372]], "relaxed_in": "r²SCAN", "starting_structure": "a calculated one from the Alexandria database"}, "values": {"mean_charges_e": {"Rh": -0.93, "Au": -1.02, "Sn": 0.49}, "mean_basin_volumes_Å3": {"Rh": 21.3, "Au": 25.1, "Sn": 23.0}}, "ground_state": {"method": "r²SCAN", "program": "our DFT code", "energy_above_hull_meV_per_atom": 24, "magnetic_order": "none"}, "run_times": {"this_property": ["Our DFT code, r²SCAN single point with Bader charges (6 atoms, 640 k-points): 12 s on 4 vCPUs (AMD EPYC)."]}}